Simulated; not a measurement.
{"material": "amorphous Si₀.₆Hf₀.₄O₂ on Ge", "family": "amorphous insulators on silicon, germanium and other cubic channels", "design": {"channel": "Ge", "host": "Si", "guest": "Hf", "share": 0.4, "nitrogen": 0}, "what": "one periodic stack of amorphous Si₀.₆Hf₀.₄O₂ and Ge(001), with two interfaces", "formula": "Hf18Ge88O106Si27", "method": "A stack is periodic, with two abrupt interfaces on Ge(001), and has no native oxide, interlayer, hydrogen or fixed charge. The insulator has just enough extra anions to take the electrons of the faces' cut bonds. The insulator was melted and quenched between the faces by the learned potential PET-MAD, with every mass set to 25 u, under restraints that keep the channel whole, its back bonds free of anions, the anions apart and the film unpolarised. Then r²SCAN relaxed it for up to about eight steps at one k-point, with the channel's inner planes held, and lined up the two sides by the potentials at their atoms. The insulator's edges are medians over 6 cells of the glass alone, which PET-MAD quenched and r²SCAN relaxed. They are from PBE0 with 1/ε∞ of exact exchange, in one snapshot of PET-MAD's zero-point and 300 K vibrations. The channel's edges are HSE06's at r²SCAN's lattice, with the valence edge raised as spin–orbit coupling raises r²SCAN's. The code is our DFT code, but for the channel's lattice and spin–orbit shift and the glass's ε∞, which are VASP's.", "check_against_measurements": {"summary": "This method failed its check, against internal photoemission from one group on 12 channels and photoemission from seven groups on silicon. Between channels, a change in the insulator's conduction edge over the channel's valence edge was 0.68 eV off (root mean square), where 0.5 was allowed and predicting no change gives 0.70. A change of insulator was 0.69 eV off for electrons, against 0.64, and 0.87 for holes, against 0.92. Without silica, both were about twice as far off as predicting no change. Against internal photoemission, the conduction edges of insulators other than silica lay 0.5 eV too low on silicon, on average, and 0.5 eV too high on germanium. Barriers for holes were 0.7 eV too high on average, and Al₂O₃'s and HfO₂'s on silicon 0.9 to 2.3 eV too high. Nine of the alloy channels weren't compared, SiGe among them. The channel's gap, which the barrier for electrons subtracts, is unchecked, as are the density, the permittivity and the bonds.", "properties": {}}, "caveats": ["The potential feels no long-range field, and it sets where the ions near the interface end up, and so the interface's dipole. Melting eight pairs again in r²SCAN moved their mean barriers by up to 0.7 eV, and the standard errors leave that out.", "A stack has a gap if r²SCAN gives it over 0.3 eV at its one k-point. The others are averaged in, and the mean is unsound if they are the majority.", "By our own rule, a cell is partly crystallised if its cations' strongest Bragg peak is over half a perfect crystal's. Glassy ones have 0.15 to 0.4 of it, and some lie between.", "The hybrid's gaps of these glasses can miss those of real films by about 2 eV either way. Silica's is 9.9 eV against a measured 8.9 (Afanas'ev and Stesmans, 2000)."], "this_stack": {"electron_barrier_ev": 4.064, "hole_barrier_ev": 3.298, "r2scan_gap_at_one_k_point_ev": 0.529}, "mean_of_all_stacks": {"electron_barrier_ev": 3.503, "hole_barrier_ev": 3.859, "percent_with_a_gap": 100.0}, "partly_crystallised": false, "strongest_bragg_peak_of_the_cations": 0.211, "mean_atom_of_the_channel_faces": {"bonds_to_insulator_anions": 1.938, "bonds_to_insulator_cations": 0.0, "bonds_along_the_face": 0.0, "share_with_under_four_bonds": 0.062}, "largest_force_left_ev_angstrom": 0.064, "quench_ps": 13.8, "structure_from_learned_potential": {"lattice_angstrom": [[11.361, 0.0, 0.0], [0.0, 11.361, 0.0], [0.0, 0.0, 33.124]], "sites_fractional": [["Ge", 0.0159, 0.031, 0.4249], ["Ge", 0.2296, 0.2308, 0.4189], ["Ge", 0.024, 0.4891, 0.426], ["Ge", 0.2906, 0.8058, 0.4344], ["Ge", 0.5103, 0.0011, 0.4222], ["Ge", 0.7018, 0.2203, 0.4264], ["Ge", 0.5141, 0.5017, 0.4362], ["Ge", 0.7402, 0.6968, 0.4356], ["Ge", 0.1297, 0.3753, 0.3779], ["Ge", 0.3821, 0.1221, 0.3819], ["Ge", 0.1297, 0.8734, 0.3884], ["Ge", 0.3787, 0.632, 0.3944], ["Ge", 0.6118, 0.3736, 0.3854], ["Ge", 0.8592, 0.1256, 0.386], ["Ge", 0.6392, 0.8579, 0.3903], ["Ge", 0.8793, 0.6105, 0.3878], ["Ge", 0.9921, 0.2466, 0.342], ["Ge", 0.2479, 0.9979, 0.3425], ["Ge", 0.0007, 0.7473, 0.3459], ["Ge", 0.2597, 0.5124, 0.3443], ["Ge", 0.4979, 0.252, 0.341], ["Ge", 0.7474, 0.9921, 0.3441], ["Ge", 0.5017, 0.7466, 0.3461], ["Ge", 0.7484, 0.4937, 0.3439], ["Ge", 0.125, 0.125, 0.3001], ["Ge", 0.375, 0.375, 0.3001], ["Ge", 0.125, 0.625, 0.3001], ["Ge", 0.375, 0.875, 0.3001], ["Ge", 0.625, 0.125, 0.3001], ["Ge", 0.875, 0.375, 0.3001], ["Ge", 0.625, 0.625, 0.3001], ["Ge", 0.875, 0.875, 0.3001], ["Ge", 0.0, 0.0, 0.2572], ["Ge", 0.25, 0.25, 0.2572], ["Ge", 0.0, 0.5, 0.2572], ["Ge", 0.25, 0.75, 0.2572], ["Ge", 0.5, 0.0, 0.2572], ["Ge", 0.75, 0.25, 0.2572], ["Ge", 0.5, 0.5, 0.2572], ["Ge", 0.75, 0.75, 0.2572], ["Ge", 0.125, 0.375, 0.2144], ["Ge", 0.375, 0.125, 0.2144], ["Ge", 0.125, 0.875, 0.2144], ["Ge", 0.375, 0.625, 0.2144], ["Ge", 0.625, 0.375, 0.2144], ["Ge", 0.875, 0.125, 0.2144], ["Ge", 0.625, 0.875, 0.2144], ["Ge", 0.875, 0.625, 0.2144], ["Ge", 0.0, 0.25, 0.1715], ["Ge", 0.25, 0.0, 0.1715], ["Ge", 0.0, 0.75, 0.1715], ["Ge", 0.25, 0.5, 0.1715], ["Ge", 0.5, 0.25, 0.1715], ["Ge", 0.75, 0.0, 0.1715], ["Ge", 0.5, 0.75, 0.1715], ["Ge", 0.75, 0.5, 0.1715], ["Ge", 0.125, 0.125, 0.1286], ["Ge", 0.375, 0.375, 0.1286], ["Ge", 0.125, 0.625, 0.1286], ["Ge", 0.375, 0.875, 0.1286], ["Ge", 0.625, 0.125, 0.1286], ["Ge", 0.875, 0.375, 0.1286], ["Ge", 0.625, 0.625, 0.1286], ["Ge", 0.875, 0.875, 0.1286], ["Ge", 0.0041, 0.999, 0.0832], ["Ge", 0.2504, 0.2527, 0.0838], ["Ge", 0.9978, 0.5037, 0.0861], ["Ge", 0.265, 0.7383, 0.0866], ["Ge", 0.5039, 0.0007, 0.0844], ["Ge", 0.7653, 0.2375, 0.0861], ["Ge", 0.5048, 0.4976, 0.0835], ["Ge", 0.7519, 0.7529, 0.0833], ["Ge", 0.1328, 0.3959, 0.0428], ["Ge", 0.3826, 0.1306, 0.0421], ["Ge", 0.1462, 0.8715, 0.0488], ["Ge", 0.3882, 0.6256, 0.0368], ["Ge", 0.6457, 0.3692, 0.0481], ["Ge", 0.8838, 0.1231, 0.0347], ["Ge", 0.6382, 0.8866, 0.0386], ["Ge", 0.8845, 0.6327, 0.0418], ["Ge", 0.0248, 0.2621, 0.9983], ["Ge", 0.2889, 0.9693, 0.0052], ["Ge", 0.0306, 0.7517, 0.0046], ["Ge", 0.2276, 0.5377, 0.994], ["Ge", 0.5271, 0.2477, 0.0041], ["Ge", 0.7254, 0.0355, 0.9881], ["Ge", 0.5079, 0.7724, 0.9942], ["Ge", 0.7701, 0.4888, 0.0032], ["Si", 0.6967, 0.2586, 0.5747], ["Si", 0.8555, 0.4287, 0.6278], ["O", 0.8689, 0.8624, 0.7017], ["Hf", 0.1688, 0.7884, 0.8608], ["O", 0.4728, 0.8321, 0.7341], ["O", 0.1244, 0.1239, 0.402], ["O", 0.5253, 0.6167, 0.7496], ["O", 0.7507, 0.3595, 0.6041], ["Si", 0.837, 0.3449, 0.5023], ["Hf", 0.6874, 0.0921, 0.7657], ["Si", 0.7785, 0.5665, 0.8657], ["O", 0.659, 0.6118, 0.8901], ["O", 0.5033, 0.0888, 0.8822], ["O", 0.6578, 0.9948, 0.816], ["O", 0.8702, 0.545, 0.9027], ["O", 0.2688, 0.3514, 0.5458], ["O", 0.7554, 0.3202, 0.4629], ["O", 0.5716, 0.919, 0.5917], ["Hf", 0.8144, 0.4645, 0.7202], ["Si", 0.3611, 0.6235, 0.5685], ["O", 0.8298, 0.4854, 0.5123], ["O", 0.6624, 0.7911, 0.7761], ["Si", 0.0731, 0.3007, 0.6558], ["Si", 0.199, 0.0181, 0.8177], ["O", 0.3657, 0.0169, 0.7097], ["O", 0.973, 0.3133, 0.4886], ["O", 0.218, 0.046, 0.6498], ["Hf", 0.2043, 0.3604, 0.9086], ["O", 0.1103, 0.6785, 0.6617], ["Si", 0.6668, 0.747, 0.9102], ["Hf", 0.1835, 0.0747, 0.7081], ["Hf", 0.7714, 0.8372, 0.8183], ["O", 0.7121, 0.9539, 0.6526], ["Si", 0.0102, 0.3589, 0.7838], ["Si", 0.1965, 0.6885, 0.7011], ["O", 0.0056, 0.4891, 0.8029], ["O", 0.6482, 0.3383, 0.9059], ["O", 0.191, 0.2441, 0.4702], ["Si", 0.5832, 0.7449, 0.7394], ["O", 0.4891, 0.2465, 0.7579], ["O", 0.9342, 0.3307, 0.6511], ["Si", 0.3778, 0.1494, 0.8727], ["Hf", 0.3093, 0.266, 0.7801], ["O", 0.9441, 0.2655, 0.813], ["O", 0.3127, 0.2068, 0.912], ["Hf", 0.954, 0.1545, 0.8571], ["Si", 0.5987, 0.3355, 0.7692], ["O", 0.2798, 0.4636, 0.9523], ["O", 0.3424, 0.9431, 0.5932], ["O", 0.8003, 0.5073, 0.6632], ["O", 0.9847, 0.7817, 0.5914], ["O", 0.1002, 0.1897, 0.54], ["O", 0.2556, 0.8207, 0.7022], ["O", 0.062, 0.4448, 0.9268], ["Hf", 0.0626, 0.6384, 0.608], ["O", 0.6938, 0.1264, 0.5944], ["O", 0.2177, 0.0086, 0.9618], ["O", 0.548, 0.437, 0.799], ["Si", 0.3426, 0.5617, 0.8624], ["O", 0.5684, 0.2983, 0.5572], ["O", 0.1474, 0.3217, 0.7793], ["O", 0.8014, 0.6889, 0.5563], ["O", 0.6117, 0.0991, 0.7137], ["O", 0.4302, 0.5085, 0.5836], ["O", 0.6411, 0.8416, 0.8735], ["Si", 0.1957, 0.2501, 0.5703], ["Hf", 0.9164, 0.9067, 0.9189], ["O", 0.1193, 0.2268, 0.9596], ["O", 0.3572, 0.4444, 0.7575], ["O", 0.6047, 0.1092, 0.4475], ["O", 0.6169, 0.144, 0.9779], ["O", 0.4301, 0.7374, 0.5835], ["O", 0.293, 0.232, 0.7177], ["O", 0.245, 0.0937, 0.7796], ["Hf", 0.5556, 0.461, 0.931], ["O", 0.4475, 0.5131, 0.8903], ["O", 0.01, 0.628, 0.5258], ["O", 0.9713, 0.0796, 0.917], ["O", 0.8327, 0.7021, 0.4787], ["O", 0.0475, 0.7028, 0.8369], ["O", 0.2951, 0.1573, 0.5819], ["Si", 0.8672, 0.6239, 0.519], ["O", 0.3034, 0.5965, 0.6936], ["O", 0.4429, 0.1093, 0.6393], ["O", 0.8441, 0.032, 0.7565], ["O", 0.8015, 0.7693, 0.9219], ["O", 0.1273, 0.652, 0.9784], ["O", 0.3957, 0.8751, 0.9832], ["Hf", 0.4356, 0.3967, 0.5379], ["O", 0.2147, 0.635, 0.5745], ["O", 0.4454, 0.8464, 0.6557], ["O", 0.4, 0.9136, 0.4489], ["O", 0.3502, 0.5942, 0.5195], ["Hf", 0.4636, 0.1753, 0.6945], ["O", 0.0165, 0.0823, 0.4755], ["O", 0.8456, 0.9576, 0.8613], ["O", 0.9463, 0.5102, 0.6016], ["O", 0.8508, 0.6062, 0.7484], ["Si", 0.3862, 0.8781, 0.6993], ["O", 0.29, 0.6817, 0.8808], ["O", 0.6575, 0.3978, 0.7306], ["O", 0.119, 0.6663, 0.7415], ["O", 0.0589, 0.9691, 0.7313], ["O", 0.8769, 0.4049, 0.9716], ["Hf", 0.1772, 0.6329, 0.5063], ["O", 0.2236, 0.8799, 0.8139], ["O", 0.1036, 0.2312, 0.8791], ["Si", 0.4544, 0.5309, 0.7803], ["Si", 0.7532, 0.3188, 0.8747], ["Hf", 0.6644, 0.0257, 0.8765], ["Hf", 0.3135, 0.4219, 0.6968], ["O", 0.7577, 0.1802, 0.862], ["Si", 0.6913, 0.9864, 0.6051], ["Si", 0.7582, 0.8302, 0.6732], ["O", 0.6234, 0.6055, 0.4525], ["O", 0.5644, 0.7525, 0.9444], ["Si", 0.4497, 0.8612, 0.607], ["O", 0.6636, 0.5429, 0.9702], ["O", 0.6974, 0.2501, 0.7882], ["Si", 0.9282, 0.9255, 0.741], ["O", 0.3894, 0.5963, 0.817], ["O", 0.0918, 0.8965, 0.9005], ["O", 0.2149, 0.7805, 0.4801], ["O", 0.0751, 0.1909, 0.6858], ["O", 0.7958, 0.7504, 0.6343], ["O", 0.7492, 0.9992, 0.9361], ["Si", 0.3227, 0.0656, 0.6178], ["O", 0.0643, 0.0442, 0.8301], ["O", 0.8825, 0.3178, 0.8979], ["Si", 0.0697, 0.2054, 0.4935], ["O", 0.9162, 0.8315, 0.7796], ["O", 0.1552, 0.4069, 0.6723], ["O", 0.8104, 0.6688, 0.8341], ["O", 0.9632, 0.8588, 0.9748], ["O", 0.7553, 0.4362, 0.846], ["O", 0.1376, 0.5498, 0.4556], ["O", 0.4727, 0.4205, 0.4786], ["O", 0.2725, 0.0479, 0.8622], ["O", 0.3782, 0.236, 0.8348], ["O", 0.2469, 0.4557, 0.8614], ["Hf", 0.1498, 0.0834, 0.9154], ["Si", 0.9255, 0.432, 0.9246], ["O", 0.4473, 0.3428, 0.6736], ["Si", 0.8426, 0.7877, 0.5897], ["O", 0.7954, 0.9192, 0.5794], ["O", 0.7929, 0.2581, 0.5373], ["O", 0.4813, 0.3497, 0.9684], ["Hf", 0.9914, 0.6496, 0.782], ["O", 0.6614, 0.7534, 0.6981], ["O", 0.9403, 0.3626, 0.7407], ["O", 0.1212, 0.2862, 0.6093]]}, "structure_after_r2scan": {"lattice_angstrom": [[11.361, 0.0, 0.0], [0.0, 11.361, 0.0], [0.0, 0.0, 33.124]], "sites_fractional": [["Ge", 0.0134, 0.0335, 0.426], ["Ge", 0.2273, 0.2291, 0.4191], ["Ge", 0.022, 0.4857, 0.4254], ["Ge", 0.2899, 0.805, 0.4342], ["Ge", 0.5077, 0.9985, 0.4226], ["Ge", 0.6919, 0.22, 0.4267], ["Ge", 0.512, 0.503, 0.4352], ["Ge", 0.7372, 0.6963, 0.435], ["Ge", 0.133, 0.3747, 0.3778], ["Ge", 0.3803, 0.1197, 0.3825], ["Ge", 0.1266, 0.8739, 0.3905], ["Ge", 0.3799, 0.6341, 0.3947], ["Ge", 0.6067, 0.3723, 0.3849], ["Ge", 0.8554, 0.1264, 0.3882], ["Ge", 0.6388, 0.8586, 0.3904], ["Ge", 0.8725, 0.6076, 0.3876], ["Ge", 0.9919, 0.2457, 0.3429], ["Ge", 0.2441, 0.9969, 0.3429], ["Ge", 0.0007, 0.7455, 0.3461], ["Ge", 0.2603, 0.5152, 0.3438], ["Ge", 0.4947, 0.2495, 0.3404], ["Ge", 0.7477, 0.9934, 0.344], ["Ge", 0.5025, 0.7472, 0.3455], ["Ge", 0.745, 0.49, 0.3431], ["Ge", 0.125, 0.125, 0.3001], ["Ge", 0.375, 0.375, 0.3001], ["Ge", 0.125, 0.625, 0.3001], ["Ge", 0.375, 0.875, 0.3001], ["Ge", 0.625, 0.125, 0.3001], ["Ge", 0.875, 0.375, 0.3001], ["Ge", 0.625, 0.625, 0.3001], ["Ge", 0.875, 0.875, 0.3001], ["Ge", 0.0, 0.0, 0.2572], ["Ge", 0.25, 0.25, 0.2572], ["Ge", 0.0, 0.5, 0.2572], ["Ge", 0.25, 0.75, 0.2572], ["Ge", 0.5, 0.0, 0.2572], ["Ge", 0.75, 0.25, 0.2572], ["Ge", 0.5, 0.5, 0.2572], ["Ge", 0.75, 0.75, 0.2572], ["Ge", 0.125, 0.375, 0.2144], ["Ge", 0.375, 0.125, 0.2144], ["Ge", 0.125, 0.875, 0.2144], ["Ge", 0.375, 0.625, 0.2144], ["Ge", 0.625, 0.375, 0.2144], ["Ge", 0.875, 0.125, 0.2144], ["Ge", 0.625, 0.875, 0.2144], ["Ge", 0.875, 0.625, 0.2144], ["Ge", 0.0, 0.25, 0.1715], ["Ge", 0.25, 0.0, 0.1715], ["Ge", 0.0, 0.75, 0.1715], ["Ge", 0.25, 0.5, 0.1715], ["Ge", 0.5, 0.25, 0.1715], ["Ge", 0.75, 0.0, 0.1715], ["Ge", 0.5, 0.75, 0.1715], ["Ge", 0.75, 0.5, 0.1715], ["Ge", 0.125, 0.125, 0.1286], ["Ge", 0.375, 0.375, 0.1286], ["Ge", 0.125, 0.625, 0.1286], ["Ge", 0.375, 0.875, 0.1286], ["Ge", 0.625, 0.125, 0.1286], ["Ge", 0.875, 0.375, 0.1286], ["Ge", 0.625, 0.625, 0.1286], ["Ge", 0.875, 0.875, 0.1286], ["Ge", 0.9991, 0.0018, 0.0835], ["Ge", 0.2453, 0.2549, 0.0846], ["Ge", 0.9946, 0.5052, 0.0868], ["Ge", 0.2597, 0.7413, 0.0866], ["Ge", 0.4992, 0.003, 0.0847], ["Ge", 0.7616, 0.239, 0.0867], ["Ge", 0.5009, 0.5008, 0.0843], ["Ge", 0.7481, 0.7549, 0.0838], ["Ge", 0.1218, 0.3915, 0.0432], ["Ge", 0.3726, 0.131, 0.0425], ["Ge", 0.136, 0.8717, 0.0485], ["Ge", 0.3775, 0.6223, 0.0367], ["Ge", 0.6374, 0.3682, 0.0495], ["Ge", 0.8736, 0.1232, 0.034], ["Ge", 0.6277, 0.8849, 0.0388], ["Ge", 0.8773, 0.6311, 0.0422], ["Ge", 0.0011, 0.2718, 0.998], ["Ge", 0.2743, 0.9734, 0.0052], ["Ge", 0.0208, 0.7496, 0.0047], ["Ge", 0.2145, 0.5312, 0.9955], ["Ge", 0.5156, 0.2509, 0.0062], ["Ge", 0.7089, 0.0362, 0.9896], ["Ge", 0.4893, 0.7744, 0.9966], ["Ge", 0.7612, 0.4853, 0.0049], ["Si", 0.6873, 0.2608, 0.5715], ["Si", 0.8391, 0.4272, 0.6256], ["O", 0.8372, 0.8531, 0.6996], ["Hf", 0.1374, 0.7842, 0.8601], ["O", 0.4382, 0.8308, 0.7358], ["O", 0.1201, 0.1257, 0.4024], ["O", 0.4959, 0.6135, 0.7499], ["O", 0.7312, 0.3645, 0.6014], ["Si", 0.8236, 0.3504, 0.4993], ["Hf", 0.6392, 0.0805, 0.7636], ["Si", 0.751, 0.5624, 0.8665], ["O", 0.6329, 0.6073, 0.8917], ["O", 0.4746, 0.0818, 0.8828], ["O", 0.6276, 0.99, 0.8174], ["O", 0.8424, 0.5411, 0.9039], ["O", 0.2777, 0.3205, 0.5481], ["O", 0.7283, 0.3269, 0.4639], ["O", 0.5339, 0.9334, 0.5929], ["Hf", 0.7838, 0.4597, 0.7208], ["Si", 0.3469, 0.6179, 0.5714], ["O", 0.8264, 0.4899, 0.5103], ["O", 0.6292, 0.7901, 0.7763], ["Si", 0.0544, 0.3002, 0.6544], ["Si", 0.1678, 0.0128, 0.8176], ["O", 0.3292, 0.0146, 0.7088], ["O", 0.953, 0.3198, 0.4773], ["O", 0.1676, 0.0192, 0.6501], ["Hf", 0.1815, 0.3533, 0.9086], ["O", 0.0843, 0.6779, 0.6596], ["Si", 0.64, 0.7423, 0.9119], ["Hf", 0.1462, 0.0672, 0.7073], ["Hf", 0.7403, 0.8341, 0.8183], ["O", 0.6854, 0.9551, 0.651], ["Si", 0.9798, 0.3555, 0.784], ["Si", 0.1637, 0.6865, 0.7006], ["O", 0.9771, 0.4868, 0.8026], ["O", 0.6203, 0.3402, 0.9078], ["O", 0.1807, 0.2549, 0.4695], ["Si", 0.5499, 0.7436, 0.7396], ["O", 0.4561, 0.2394, 0.7566], ["O", 0.9192, 0.3198, 0.6414], ["Si", 0.3496, 0.1419, 0.8722], ["Hf", 0.2781, 0.2598, 0.7798], ["O", 0.9149, 0.2635, 0.8143], ["O", 0.2869, 0.1991, 0.912], ["Hf", 0.9253, 0.1511, 0.8579], ["Si", 0.5675, 0.3263, 0.7677], ["O", 0.2559, 0.4522, 0.9535], ["O", 0.3024, 0.919, 0.5954], ["O", 0.7877, 0.4973, 0.6635], ["O", 0.9506, 0.7892, 0.5941], ["O", 0.065, 0.2371, 0.5381], ["O", 0.2231, 0.8182, 0.7031], ["O", 0.0408, 0.4466, 0.9221], ["Hf", 0.0387, 0.6471, 0.6051], ["O", 0.6755, 0.1292, 0.592], ["O", 0.1938, 0.0086, 0.9632], ["O", 0.5213, 0.4285, 0.7982], ["Si", 0.3187, 0.5569, 0.8634], ["O", 0.5621, 0.3014, 0.5523], ["O", 0.1166, 0.3177, 0.7792], ["O", 0.7805, 0.6876, 0.5541], ["O", 0.5678, 0.0913, 0.7105], ["O", 0.4113, 0.5002, 0.586], ["O", 0.6106, 0.8374, 0.8762], ["Si", 0.1755, 0.2422, 0.5695], ["Hf", 0.89, 0.9017, 0.9195], ["O", 0.0917, 0.2294, 0.9589], ["O", 0.3275, 0.4412, 0.7588], ["O", 0.597, 0.1086, 0.4486], ["O", 0.6046, 0.1479, 0.9797], ["O", 0.4204, 0.7299, 0.5862], ["O", 0.2599, 0.2286, 0.7174], ["O", 0.2123, 0.089, 0.7797], ["Hf", 0.535, 0.4674, 0.9334], ["O", 0.4207, 0.5188, 0.8944], ["O", 1.0, 0.6387, 0.53], ["O", 0.9442, 0.0746, 0.9179], ["O", 0.8331, 0.7054, 0.4775], ["O", 0.0113, 0.7049, 0.8364], ["O", 0.2196, 0.1103, 0.5756], ["Si", 0.8589, 0.6285, 0.5187], ["O", 0.2724, 0.5955, 0.6952], ["O", 0.3759, 0.1133, 0.636], ["O", 0.7952, 0.0211, 0.7534], ["O", 0.7738, 0.7656, 0.9243], ["O", 0.1167, 0.647, 0.9799], ["O", 0.3834, 0.8813, 0.9836], ["Hf", 0.4261, 0.3986, 0.537], ["O", 0.2007, 0.637, 0.5755], ["O", 0.4193, 0.8456, 0.6576], ["O", 0.3971, 0.9127, 0.4496], ["O", 0.3378, 0.5866, 0.522], ["Hf", 0.4224, 0.1729, 0.6909], ["O", 0.0135, 0.0895, 0.4766], ["O", 0.8158, 0.9513, 0.8623], ["O", 0.9259, 0.5168, 0.6008], ["O", 0.8151, 0.6011, 0.7499], ["Si", 0.3535, 0.8757, 0.7001], ["O", 0.2541, 0.6733, 0.8799], ["O", 0.6273, 0.3896, 0.7296], ["O", 0.0817, 0.6651, 0.74], ["O", 0.0178, 0.9701, 0.7317], ["O", 0.8732, 0.4001, 0.9732], ["Hf", 0.1682, 0.6356, 0.5082], ["O", 0.1931, 0.8747, 0.8132], ["O", 0.0766, 0.2246, 0.8797], ["Si", 0.4282, 0.5251, 0.7807], ["Si", 0.7243, 0.3158, 0.8765], ["Hf", 0.6363, 0.0209, 0.8773], ["Hf", 0.2807, 0.4214, 0.6981], ["O", 0.7276, 0.1775, 0.864], ["Si", 0.662, 0.9895, 0.6036], ["Si", 0.7233, 0.8283, 0.6714], ["O", 0.6214, 0.6057, 0.4526], ["O", 0.5391, 0.7371, 0.9471], ["Si", 0.4225, 0.8574, 0.6088], ["O", 0.658, 0.5371, 0.9708], ["O", 0.6629, 0.2362, 0.7866], ["Si", 0.8883, 0.9203, 0.7394], ["O", 0.3705, 0.5914, 0.8187], ["O", 0.066, 0.8926, 0.9008], ["O", 0.2128, 0.7756, 0.4798], ["O", 0.0491, 0.1896, 0.6842], ["O", 0.753, 0.7468, 0.6321], ["O", 0.7261, 0.995, 0.938], ["Si", 0.265, 0.0441, 0.616], ["O", 0.0335, 0.0387, 0.8308], ["O", 0.8541, 0.3136, 0.8998], ["Si", 0.055, 0.2209, 0.4904], ["O", 0.8811, 0.8284, 0.7786], ["O", 0.1194, 0.4099, 0.6758], ["O", 0.779, 0.6659, 0.835], ["O", 0.947, 0.8501, 0.9742], ["O", 0.7287, 0.4318, 0.8472], ["O", 0.1182, 0.5408, 0.4614], ["O", 0.4614, 0.4248, 0.477], ["O", 0.2429, 0.0421, 0.8619], ["O", 0.3516, 0.227, 0.834], ["O", 0.2316, 0.444, 0.8612], ["Hf", 0.1226, 0.0773, 0.9159], ["Si", 0.9052, 0.4291, 0.9238], ["O", 0.4126, 0.343, 0.6737], ["Si", 0.8093, 0.7866, 0.5889], ["O", 0.7573, 0.9148, 0.5767], ["O", 0.7905, 0.2629, 0.5359], ["O", 0.465, 0.3572, 0.9726], ["Hf", 0.9578, 0.6467, 0.7816], ["O", 0.6259, 0.7564, 0.6979], ["O", 0.9075, 0.3569, 0.7414], ["O", 0.1301, 0.2902, 0.6122]]}, "definitions": "The barrier for holes is the channel's valence edge less the insulator's, and that for electrons is the insulator's conduction edge less the channel's. By our own rule, the glass's valence edge passes over one filled level for every 20 anions, which in oxides usually puts it 0.2 to 0.7 eV under the highest, and with nitrogen can put it further. Its conduction edge passes over up to as many empty levels that are spread over fewer than ten atoms.", "run_times": ["r²SCAN and HSE06 on the channel's crystal in our DFT code (8 atoms): 44 s on 16 vCPUs (Intel Xeon).", "melt, quench and vibrations of the glass with PET-MAD, 6 runs (105 atoms): 2,410 to 2,754 s each on 4 vCPUs (AMD EPYC).", "r²SCAN relaxation of the glass in our DFT code, 6 runs (105 atoms): 123 to 707 s each on 16 vCPUs (AMD EPYC, Intel Xeon).", "levels of the glass in our DFT code, once with HSE06 and twice with dielectric-dependent PBE0, 6 runs (105 atoms): 325 to 522 s each on 16 vCPUs (AMD EPYC).", "melt and quench of the insulator on the channel with PET-MAD, 10 runs (239 atoms): 685 to 4,599 s each on 16 vCPUs (AMD EPYC, Intel Xeon).", "r²SCAN relaxation of the stack in our DFT code, 10 runs (239 atoms): 248 to 460 s each on 16 vCPUs (AMD EPYC, Intel Xeon)."]}